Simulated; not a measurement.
{"formula": "Na4TiO4", "space_group": "P-1", "property": "quasiparticle band gap", "method": {"name": "G₀W₀ from r²SCAN with the DFT code's correction for the incomplete basis, without phonons or spin–orbit coupling", "program": "The DFT code, with the basis correction from", "known_error": "In our tests on 28 compounds of Ti, V or Cr, G₀W₀ from r²SCAN with the basis correction and the self-energy's diagonal alone missed 9 measured band gaps by 0.3 eV on average (by 6% in the median) and by 0.9 at worst, and was too wide in 7 and too narrow in 2. It lay from 0.27 eV below to 2.61 eV above the 19 measured optical gaps, which excitons can lower, and differed from them by 32% in the median. Spin–orbit coupling was included in 24 of those tests."}, "notes": ["Excitons absorb light below this gap: by some tens of meV in a covalent semiconductor, by up to several tenths of an eV in an oxide, and by 1 to 4 eV where molecular ions or separate groups, such as NO₂⁻ or VO₄³⁻, hold them.", "Coordinates of k are in the reciprocal axes of the conventional cell."], "caution": "Some of these results are doubtful; see the notes after them.", "values": {"band_gap_eV": 6.02, "gap_type": "indirect, but nearly direct", "valence_top_at": "near k = (0.48, 0.57, 0.2)", "conduction_bottom_at": "Γ", "least_direct_gap_eV": 6.08, "least_direct_gap_at": "Γ", "numerical_error_eV": 0.26, "quasiparticle_weight_at_valence_top": 0.76, "quasiparticle_weight_at_conduction_bottom": 0.86, "gap_between_the_same_states_in_r²SCAN_eV": 3.98, "gap_between_the_same_states_with_bare_exchange_eV": 12.6}, "structure": {"cell": {"a": 5.728, "b": 5.74, "c": 8.65, "alpha": 81.75, "beta": 71.49, "gamma": 68.33}, "sites": [["Na", "2i", 0.0207, 0.266, 0.4351], ["Na", "2i", 0.1098, 0.7266, 0.1845], ["Na", "2i", 0.2583, 0.2424, 0.0114], ["Na", "2i", 0.4444, 0.2428, 0.6013], ["Ti", "2i", 0.342, 0.72, 0.7579], ["O", "2i", 0.1358, 0.5259, 0.8046], ["O", "2i", 0.2055, 0.9759, 0.6232], ["O", "2i", 0.3336, 0.4719, 0.3643], ["O", "2i", 0.3501, 0.842, 0.9374]], "relaxed_in": "r²SCAN", "starting_structure": "a calculated one from the Materials Project"}, "ground_state": {"method": "r²SCAN", "program": "dft", "energy_above_hull_meV_per_atom": 0, "band_gap_eV": 3.98, "magnetic_order": "none"}, "notes_on_the_results": {"notes": ["Other k-points, in another valley or along a flat band, lie so near an edge in energy that whether the gap is direct is too close to tell. Taken at face value, the valence band is 0.02 eV lower at the zone-boundary point k = (0, 0.5, 0.5) than at a point near k = (0.48, 0.57, 0.2).", "In r²SCAN the valence-band top is at a point near k = (−0.19, 0.41, 0.41), where G₀W₀'s band is too near its own top to tell which is higher.", "On 32 k-points, with the screening and the empty bands cut off at 100 eV, G₀W₀'s gap is an unconverged 5.39 eV between the final edge states. Extrapolating the mesh, from 12 and 32 points, changes that by −0.01 eV. The DFT code's own correction for the incomplete basis, taken from two further runs on that finer mesh, one without it and one with it and with the program's own choice of bands and screening cutoff, changes it by +0.64 eV. An edge lies between the mesh's points, where the correction is interpolated. The numerical error is about ±0.26 eV, mostly from the basis. The basis's share of that error isn't measured for this crystal, but is taken as 40% of the correction, and at least 0.25 eV.", "The compact d levels of Ti converge very slowly with the basis in GW, so where they form a band edge, the gap rests on the DFT code's correction for that basis, and may be off by a few tenths of an eV. Its accuracy isn't established for Ti, where the error may be larger.", "As is usual, this G₀W₀ takes only the self-energy's diagonal, and linearises the quasiparticle equation. The weights Z are from the runs without the basis correction.", "The DFT code gives the quasiparticle levels and their correction for the basis, and our own scripts extrapolate them in k-points and interpolate them onto a denser mesh of k-points.", "The remaining notes are on the crystal's structure and ground state.", "Learned potentials relaxed some other structures of this formula and put them higher, and DFT didn't calculate them, so one may still be lower."]}, "run_times": {"this_property": ["G₀W₀@r²SCAN quasiparticle energies with their ground state (18 atoms, 12 k-points, 641 bands, 100 eV screening cutoff): 37 s on 4 vCPUs (AMD EPYC).", "G₀W₀@r²SCAN quasiparticle energies with their ground state (18 atoms, 32 k-points, 641 bands, 100 eV screening cutoff): 2.0 min on 16 vCPUs (Intel Xeon).", "r²SCAN single point with band energies (18 atoms, 40 k-points, bands at 17 k-points): 13 s on 4 vCPUs (Intel Xeon).", "G₀W₀@r²SCAN quasiparticle energies without the basis correction, with their ground state (18 atoms, 32 k-points, 641 bands, 100 eV screening cutoff): 3.5 min on 4 vCPUs (Intel Xeon).", "G₀W₀@r²SCAN quasiparticle energies with the basis correction, with their ground state (18 atoms, 32 k-points, 420 bands, 100 eV screening cutoff): 2.1 min on 4 vCPUs (Intel Xeon).", "Together these used 58 vCPU-minutes."]}}